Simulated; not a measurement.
{"formula": "MgTiIr2", "space_group": "Fm-3m", "property": "lattice thermal conductivity", "of": {"temperature_K": 300}, "method": {"name": "the phonons' Boltzmann equation with three-phonon, four-phonon and isotope scattering, and wave-like tunnelling between branches, on forces from r²SCAN", "program": "The DFT code, phono3py 4.13 and FourPhonon 1.3, with our own scripts for the force constants", "known_error": "In our test of r²SCAN near 300 K on 44 crystals that are bonded in three dimensions, it lay typically 13% above single crystals' measured values and 50% above polycrystals', and one in ten was off by a factor of 2."}, "notes": ["The conductivity is a mean over directions, for the perfect lattice as it is at 0 K, whether or not that survives to this temperature.", "The force constants were fitted to the forces in 72 randomly displaced supercells, without the long-range forces of Born charges, for which the crystal's gap in r²SCAN is too narrow.", "The strongest bonds set the cubic forces' share, which says little of a loosely held atom.", "The carriers' medians are weighted by the heat that each mode carries, and that of the free path needn't be the product of the other two. These medians follow whichever modes still carry the heat, so more scattering can raise them.", "Branches are counted from the lowest at each wavevector.", "The phonons' mesh has 3,375 wavevectors, and a listed mode's share of the heat is that of all its equivalent wavevectors together. The modes nearest Γ also stand for the longer waves that the mesh misses, so their shares, and those of the lowest frequencies, depend on the mesh.", "The grains' walls are taken to scatter every phonon.", "The crystal is taken as perfectly ordered, and any mixing of its elements on one kind of site, as in a solid solution, would usually lower the conductivity, and greatly if their masses differ widely.", "Wavevectors q are in the reciprocal axes of the conventional cell.", "The values leave out spin–orbit coupling.", "The remaining notes are on the crystal's structure and ground state.", "In an intermetallic compound, boride, carbide or silicide of a transition metal, the gap in r²SCAN can be too wide as well as too narrow.", "With spin–orbit coupling a gap in r²SCAN is usually too narrow, so it needn't be nearer the real one than the gap without."], "structure": {"cell": {"a": 6.153}, "sites": [["Mg", "4a", 0, 0, 0], ["Ti", "4b", 0.5, 0.5, 0.5], ["Ir", "8c", 0.25, 0.25, 0.25]], "relaxed_in": "r²SCAN", "starting_structure": "a calculated one from the Open Quantum Materials Database"}, "values": {"conductivity_W_per_m_K": 36, "isotopically_pure_conductivity_W_per_m_K": 36, "conductivity_in_100_nm_grains_W_per_m_K": 16, "frequency_below_which_heat_is_carried_in_100_nm_grains_cm-1": {"50%": 96, "90%": 145}, "percent_of_heat_by_the_lowest_three_branches_in_100_nm_grains": 80, "lattice_thermal_diffusivity_mm2_per_s": 14, "isochoric_heat_capacity_MJ_per_m3_K": 2.57, "heat_carriers": {"median_free_path_nm": 140, "median_speed_km_per_s": 2.7, "median_lifetime_ps": 54, "percent_of_heat_capacity_that_carries_half_the_heat": 2.4}, "frequency_below_which_heat_is_carried_cm-1": {"50%": 79, "90%": 133}, "percent_of_heat_by_frequency_cm-1": {"0 to 40": 15, "40 to 60": 13, "60 to 80": 26, "80 to 100": 18, "100 to 120": 11, "120 to 140": 9, "140 to 160": 5, "over 160": 2}, "percent_of_heat_by_branch": {"1": 31, "2": 28, "3": 30, "4": 4, "5": 3, "6": 2, "7 to 12": 2}, "modes_that_carry_the_most_heat": [{"branch": 3, "at": "q = (1/15, 1/15, 1/15)", "equivalent_wavevectors": 8, "frequency_cm-1": 34, "speed_km_per_s": 5.2, "lifetime_ps": 170, "percent_of_heat": 4.2}, {"branch": 3, "at": "q = (1/5, 1/15, 1/15)", "equivalent_wavevectors": 24, "frequency_cm-1": 61, "speed_km_per_s": 4.6, "lifetime_ps": 77, "percent_of_heat": 3.0}, {"branch": 3, "at": "q = (1/5, 1/5, 1/15)", "equivalent_wavevectors": 24, "frequency_cm-1": 79, "speed_km_per_s": 4.3, "lifetime_ps": 72, "percent_of_heat": 2.3}, {"branch": 3, "at": "q = (4/15, 2/15, 0)", "equivalent_wavevectors": 24, "frequency_cm-1": 79, "speed_km_per_s": 4.2, "lifetime_ps": 73, "percent_of_heat": 2.2}, {"branch": 3, "at": "q = (2/15, 0, 0)", "equivalent_wavevectors": 6, "frequency_cm-1": 36, "speed_km_per_s": 4.8, "lifetime_ps": 150, "percent_of_heat": 2.2}, {"branch": 3, "at": "q = (2/15, 2/15, 0)", "equivalent_wavevectors": 12, "frequency_cm-1": 53, "speed_km_per_s": 4.9, "lifetime_ps": 80, "percent_of_heat": 1.9}, {"branch": 2, "at": "q = (1/3, 1/15, 1/15)", "equivalent_wavevectors": 24, "frequency_cm-1": 58, "speed_km_per_s": 3.0, "lifetime_ps": 130, "percent_of_heat": 1.9}, {"branch": 2, "at": "q = (1/3, 1/5, 1/15)", "equivalent_wavevectors": 48, "frequency_cm-1": 66, "speed_km_per_s": 2.9, "lifetime_ps": 70, "percent_of_heat": 1.8}], "heat_capacity_weighted_anharmonic_linewidth_percent_of_frequency": 0.44, "cubic_forces_at_classical_thermal_displacements_percent_of_harmonic": 10, "four_phonon_percent_of_heat_carrying_phonons_scattering": 5, "tunnelling_percent_of_conductivity": 0}, "ground_state": {"method": "r²SCAN", "program": "dft", "energy_above_hull_meV_per_atom": 0, "magnetic_order": "none"}, "notes_on_the_results": {"notes": ["The conductivity would be 7% higher without four-phonon scattering, and 3% lower in the relaxation-time approximation.", "Our own correction for the longest sound waves, which phono3py's mesh samples poorly, gives 6% of the conductivity.", "By the fitted force constants, the lowest optical mode at Γ is 168 cm⁻¹, with 100% of its kinetic energy on Ir; and the lowest mode of the waves that double the cell, at L, is 116 cm⁻¹, moving the atoms mostly across the wavevector, with 93% of its kinetic energy on Ir. A mode can be low because its atoms are heavy, so these shares needn't show which atom is held most loosely.", "A separate calculation of its harmonic spectrum, by frozen waves, found no imaginary mode at its own wavevectors."]}, "run_times": {"this_property": ["Drawing of randomly displaced supercells: 1 s on 4 vCPUs (AMD EPYC).", "r²SCAN single point, 70 runs: from 11 s (16 atoms, 96 k-points) to 64 s (32 atoms, 96 k-points) on 16 vCPUs (AMD EPYC), summing to 28 min.", "r²SCAN single point, 6 runs (16 atoms): from 18 s to 36 s (both of those: 72 k-points) on 4 vCPUs (AMD EPYC), summing to 2.6 min.", "phono3py and FourPhonon, phonon Boltzmann transport with three-phonon scattering and randomly sampled four-phonon processes, after a fit of force constants to given forces (4 atoms, 3,375 three-phonon q-points): 84 s on 16 vCPUs (Intel Xeon).", "Together these used 8.1 vCPU-hours."]}}